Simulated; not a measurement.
{"formula": "Mg8Zn", "space_group": "I4/mmm", "property": "plasma frequency and Fermi velocity", "method": {"name": "r²SCAN", "program": "The DFT code and BoltzTraP2 26.3.1", "known_error": "In our tests on 28 metals, its plasma frequencies missed the measured ones by 13% in the median and were mostly too high, most of all in the magnets Fe and FeSn, at 1.7 and 2.6 times the measured."}, "notes": ["BoltzTraP2 interpolated the bands from 1851 irreducible k-points. The sums over the Fermi surface are at 300 K, without spin–orbit coupling. The plasma frequency is Drude's, unscreened. All electrons are taken to have one mean free path λ, which isn't calculated. Correlations that make electrons heavier are left out."], "values": {"plasma_frequency_eV": 7.71, "rms_fermi_velocity_1e5_m_per_s": 10.9, "resistivity_times_mean_free_path_1e-16_ohm_m2": 9.38, "lowest_plasma_frequency_eV": 7.58, "highest_plasma_frequency_eV": 7.94, "resistivity_times_mean_free_path_along_best_axis_1e-16_ohm_m2": 8.92, "resistivity_times_mean_free_path_along_worst_axis_1e-16_ohm_m2": 9.62}, "structure": {"cell": {"a": 9.344, "c": 4.404}, "sites": [["Mg", "8h", 0.3385, 0.3385, 0], ["Mg", "8i", 0.3273, 0, 0], ["Zn", "2a", 0, 0, 0]], "relaxed_in": "r²SCAN", "starting_structure": "a calculated one from the Alexandria database"}, "ground_state": {"method": "r²SCAN", "program": "dft", "energy_above_hull_meV_per_atom": 42, "magnetic_order": "none"}, "notes_on_the_results": {"notes": ["The plasma frequency is 7.58 eV in the ab plane and 7.94 along c, with a root mean square of 7.71. On their own k-mesh, these sums have 0.41 states per eV and atom at the Fermi level.", "The resistivity times λ is 9.62 × 10⁻¹⁶ Ω m² in the ab plane and 8.92 along c, with a harmonic mean of 9.38."]}, "run_times": {"this_property": ["r²SCAN single point with band energies (9 atoms, 320 k-points, bands at 48 k-points): 13 s on 4 vCPUs (AMD EPYC).", "r²SCAN single point with band energies, 8 runs (9 atoms, 320 k-points): from 7 s (bands at 110 k-points) to 29 s (bands at 1,851 k-points) on 16 vCPUs (AMD EPYC), summing to 1.7 min.", "BoltzTraP2, band interpolation and Boltzmann transport, 5 runs (9 atoms, 9 bands): from 20 s (48 irreducible k-points) to 53 s (1,851 irreducible k-points) on 4 vCPUs (AMD EPYC), summing to 2.4 min.", "Together these used 38 vCPU-minutes."]}}